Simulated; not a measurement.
{"title": "Diffusion of La through AuAl₂, by Al vacancies", "series": ["Guests in AuAl₂, on the Al site", "La in intermetallic compounds, on a host atom's site"], "method": "Plane-wave PAW DFT in our DFT code, in a neutral periodic cell of the ideal crystal, of fixed size, at 0 K, with no zero-point energy or spin–orbit coupling. The learned potential PET-MAD-S 1.6 proposed starting structures, and gives none of the values. r²SCAN relaxed them with quicker settings: a 2×2×2 k-mesh, a smearing of 0.2 eV, coarser grids, larger cores for a host's late metals, and plane waves that fade out around 390 eV. r²SCAN's energies are single points at those structures, on a 6×6×6 mesh (interpolated from a coarser one) with that cutoff at 450 eV and a search for lower electronic and magnetic states, and are extrapolated from a smearing of 0.1 eV to none. PBEsol, RPBE and optB86b-vdW gave single points on the coarse mesh, with spin only where r²SCAN has moments and with those structures stretched to each one's own lattice, and take r²SCAN's correction for the mesh.", "search": "The potential found 11 forms and tried 40 paths between them. r²SCAN then made 15 relaxations, screened the saddles that could matter by single points, and made 12 climbing-image elastic bands, from bent starts. No saddle's vibrations were calculated. The search allows one vacancy, within 5.5 Å of the guest, and at most one host atom on a wrong site, so it leaves out clusters of vacancies. This is diffusion through the perfect lattice, while in a real film grain boundaries are often much faster.", "definitions": "The migration barrier is the highest saddle of the lowest path found on which the guest can travel without end, over the defect's lowest form. The pair has to travel as a whole, so the vacancy must also get round the guest, or leave it and come back. A binding energy is positive where the two attract. The activation energies are the highest saddle over the lone guest on its site, with and without the cost of making the vacancy, and hold at low temperature while few guests are paired. But where a vacancy costs less than the binding energy, most guests on these sites are paired in equilibrium, so the one with equilibrium vacancies counts from the pair, and equals the migration barrier. Clusters aren't allowed for. A guest that prefers another sort of site has to pay that difference too. A removed host atom goes to a reservoir at either of two limits. Each is where the host meets that pure element (face-centred cubic Au; face-centred cubic Al) or, if that comes first, where the other element's vacancies cost nothing. Each method has its own limits, which are named as in r²SCAN. These are outer bounds, which ignore antisites, the host's other compounds and any that the guest would form. A relaxation volume is by how much the defect would swell a free crystal, and directions are on the conventional cell's three axes.", "known_errors": "Against measurements, the main method's activation energies with equilibrium vacancies, taken at a pure element's chemical potential or midway between the two and not at these records' narrower limits, were 51% off on average (2.25 eV, and at worst 101% too high, for Mo in MoSi₂) for 10 cases in TiC, ZrC, NbC, NiAl, MoSi₂, TiSi₂, CoSi₂ and TiN, and 9 were too high. That misses our mark for the values. The other functionals erred alike. The cell's size and the search's limits explain a part. The rest, which wasn't tested, is probably that real samples are off stoichiometry, and diffuse by clusters of defects or along boundaries. So diffusion in a real film may be many decades faster. The barrier wasn't checked apart from the other terms. In tests, a final mesh 1.6 times as dense moved 9 barriers by 0.01 eV on average (0.4% of their size, and 0.03 eV at most), and 21 vacancies' formation energies by 0.03 eV on average (1.4% of their size, and 0.13 eV at most). Cells of twice the size moved 14 barriers by 0.09 eV on average (3.0% of their size, and 0.39 eV at most), and 12 vacancies' formation energies by 0.07 eV on average (2.3% of their size, and 0.29 eV at most). VASP in our DFT code's place moved 7 barriers by 0.01 eV on average (0.3% of their size, and 0.02 eV at most), and 4 vacancies' formation energies by 0.01 eV on average (0.3% of their size, and 0.02 eV at most). The search can miss a lower path or form. Of 53 routes that a test searched again, twice as hard and with other potentials, 4 ended with a saddle or a resting form over 0.1 eV lower, and 2 with one that much higher, by up to 23% of the barrier. Binding energies are less sure in proportion. The denser mesh moved 7 of them by 0.03 eV on average (9% of their size, and 0.06 eV at most), and the larger cells moved 10 by 0.04 eV (10%, and 0.14 eV at most).", "doubts": ["Some of these results are doubtful; see the notes after them."], "host": {"name": "AuAl₂", "structure": "fluorite", "space_group": "Fm-3m (225)", "r²SCAN lattice constants, Å": [6.012, 6.012, 6.012], "r²SCAN bulk modulus, GPa": 118, "supercell": "96 sites, at least 12.02 Å from their images", "formation energy, eV per atom": {"r²SCAN": -0.48, "PBEsol": -0.45, "RPBE": -0.42, "optB86b-vdW": -0.44}, "r²SCAN mean Bader charges, e": {"Au": -3.81, "Al": 1.9}, "r²SCAN chemical potentials, in eV from the pure elements'": {"Au-rich": {"Au": 0.0, "Al": -0.73}, "Al-rich": {"Au": -1.45, "Al": 0.0}}}, "values": {"migration barrier, eV": {"r²SCAN": 1.45, "PBEsol": 1.25, "RPBE": 1.25, "optB86b-vdW": 1.26}, "vacancy's formation energy, eV": {"against pure Al": {"r²SCAN": 1.9, "PBEsol": 1.92, "RPBE": 1.49, "optB86b-vdW": 1.74}, "Au-rich": {"r²SCAN": 1.18, "PBEsol": 1.24, "RPBE": 0.86, "optB86b-vdW": 1.08}, "Al-rich": {"r²SCAN": 1.9, "PBEsol": 1.92, "RPBE": 1.49, "optB86b-vdW": 1.74}}, "activation energy with equilibrium vacancies, eV": {"Au-rich": {"r²SCAN": 1.45, "PBEsol": 1.25, "RPBE": 1.25, "optB86b-vdW": 1.26}, "Al-rich": {"r²SCAN": 1.49, "PBEsol": 1.38, "RPBE": 1.25, "optB86b-vdW": 1.26}}, "binding energy of the lowest pair, eV": {"r²SCAN": 1.86, "PBEsol": 1.79, "RPBE": 1.66, "optB86b-vdW": 1.8}, "activation energy at a fixed concentration of vacancies, eV": {"r²SCAN": -0.41, "PBEsol": -0.54, "RPBE": -0.41, "optB86b-vdW": -0.53}, "r²SCAN binding energy of a pair 5.21 Å apart, partly with the quicker settings, eV": -0.06, "directions": "That barrier is for travel in all three dimensions.", "agreement": "r²SCAN, PBEsol, RPBE and optB86b-vdW put the migration barrier from 1.25 to 1.45 eV, a spread of 14% of r²SCAN's value."}, "rates": {"about": "Each is log₁₀ of a rate in s⁻¹, as ν exp(−E/kT) with that functional's energy. ν is 4.1 THz, the frequency in a sine-shaped well of the limiting hop's r²SCAN height, length and mass. That leaves out the entropy and the number of equivalent hops, which can add two or more decades, and an error of 0.1 eV is 0.75 decades at 400 °C.", "one pair's passages over the highest saddle": {"100 °C": {"r²SCAN": -7.0, "PBEsol": -4.3, "RPBE": -4.2, "optB86b-vdW": -4.5}, "400 °C": {"r²SCAN": 1.8, "PBEsol": 3.2, "RPBE": 3.3, "optB86b-vdW": 3.2}, "800 °C": {"r²SCAN": 5.8, "PBEsol": 6.7, "RPBE": 6.8, "optB86b-vdW": 6.7}}}, "the lowest form, in r²SCAN": {"form": "The guest lies off the sites, 1.5 Å from the nearest. Empty sites: Al (1.5 Å from the guest), Al (1.5 Å from the guest).", "guest's nearest atoms' distances, Å": {"Au": [2.78, 2.78, 3.55, 3.55, 3.56, 3.56], "Al": [3.44, 3.44, 3.44, 3.44, 3.44, 3.44, 3.44, 3.45]}, "guest's Bader charge, e": 1.58, "guest's Bader volume, Å³": 22.6, "guest's moment, μB": 0.0, "relaxation volume, Å³": 13.0, "atoms around the guest (x y z from it, Å)": "Au -1.96 0.00 1.96; Au 1.96 0.00 -1.96; Al -3.08 -1.54 0.09; Al 0.09 -1.54 -3.08; Al -0.09 -1.54 3.08; Al 3.08 -1.54 -0.09; Al 0.09 1.54 -3.08; Al 3.08 1.54 -0.09; Al -3.08 1.54 0.09; Al -0.09 1.54 3.08"}, "the highest saddle, in r²SCAN": {"on a hop in which": "an atom of Al moves 2.4 Å", "guest's nearest atoms' distances, Å": {"Au": [2.97, 3.08, 3.08, 3.5], "Al": [2.98, 3.08, 3.08, 3.45, 3.45, 3.55, 3.61, 3.66, 3.66]}, "guest's Bader charge, e": 1.37, "guest's Bader volume, Å³": 23.1, "guest's moment, μB": 0.0, "relaxation volume, Å³": 12.3, "atoms around the guest (x y z from it, Å)": "Au 1.99 -0.96 -1.98; Al -0.04 -2.98 0.05; Au -1.19 2.10 -1.91; Al -2.95 0.73 -0.52; Al 0.52 0.72 2.95; Au 1.92 2.09 1.20; Al 0.39 0.59 -3.38; Al 3.38 0.59 -0.38; Au -2.02 -2.01 2.03"}, "path": {"about": "Energies here are r²SCAN's with the quicker settings, over form A, which is the lowest with the final ones. These hops can be repeated without end, and each round advances the guest by 2.13 Å along [1 -1 0] on average.", "forms": {"A": {"energy, eV": 0.0, "form": "The guest lies off the sites, 1.5 Å from the nearest. Empty sites: Al (1.5 Å from the guest), Al (1.5 Å from the guest)."}, "B": {"energy, eV": 0.99, "form": "The guest lies off the sites, 1.34 Å from the nearest. Empty or shared sites: Al (1.3 Å from the guest), Al (1.7 Å from the guest), Au (2.0 Å from the guest), Al (4.4 Å from the guest). An atom of Au (2.9 Å from the guest) lies off the sites, 2.5 Å from an atom of Al. An atom of Al (3.6 Å from the guest) lies off the sites, 2.62 Å from an atom of Au."}, "C": {"energy, eV": 0.99, "form": "The guest lies off the sites, 1.4 Å from the nearest. Empty or shared sites: Al (1.4 Å from the guest), Al (1.7 Å from the guest), Au (1.7 Å from the guest), Al (4.2 Å from the guest). An atom of Al (3.4 Å from the guest) lies off the sites, 2.54 Å from an atom of Au. An atom of Au (3.5 Å from the guest) lies off the sites, 2.54 Å from an atom of Al."}, "D": {"energy, eV": 1.22, "form": "The guest lies off the sites, 0.86 Å from the nearest. Empty or shared sites: Al (0.9 Å from the guest), Au (1.7 Å from the guest), Al (4.3 Å from the guest). An atom of Au (3.5 Å from the guest) lies off the sites, 2.56 Å from an atom of Al."}}, "hops": [{"from": "A", "to": "B", "in which": "an atom of Al moves 2.6 Å", "top, eV": 1.26}, {"from": "B", "to": "C", "in which": "an atom of Au moves 1.0 Å", "top, eV": 1.04}, {"from": "C", "to": "D", "in which": "an atom of Al moves 2.4 Å", "top, eV": 1.53}, {"from": "D", "to": "C", "in which": "an atom of Al moves 2.4 Å", "top, eV": 1.53}, {"from": "C", "to": "B", "in which": "an atom of Au moves 1.0 Å", "top, eV": 1.04}, {"from": "B", "to": "A", "in which": "an atom of Al moves 2.6 Å", "top, eV": 1.26}]}, "notes_on_the_results": {"doubts": ["A host atom's hop limits the path, and atoms can take wrong sites well under its top. Cycles with two host atoms on wrong sites weren't tried, so the barrier is an upper bound."]}, "run_times": ["r²SCAN relaxation of the perfect supercell, in our DFT code (96 atoms): 43 s on 16 vCPUs (AMD EPYC).", "r²SCAN single points at the full cutoff, on the fine mesh with a search for lower electronic states, and on the coarse mesh, in our DFT code, 8 runs (95 to 96 atoms): 24 to 35 s each on one H100.", "single points in PBEsol, RPBE, optB86b-vdW, in our DFT code, 4 runs (95 to 96 atoms): 11 to 27 s each on one H100.", "relaxations of a reference crystal or molecule in each functional, in our DFT code, 8 runs (1 to 4 atoms): 5 to 47 s each on 8 vCPUs (AMD EPYC, Intel Xeon).", "a search for forms and paths with the learned potential PET-MAD-S 1.6, which only proposes structures (95 atoms): 591 s on 8 vCPUs (AMD EPYC).", "a stretch of the search for the lowest path, which is many r²SCAN relaxations and elastic bands, in our DFT code (95 atoms): 197 s on one H100.", "a search for single sites' forms with the learned potential PET-MAD-S 1.6, which only proposes structures, 2 runs (95 to 96 atoms): 80 to 202 s each on 4 vCPUs (AMD EPYC, Intel Xeon).", "r²SCAN relaxations of one site, in our DFT code, 2 runs (95 to 96 atoms): 45 to 123 s each on 8 vCPUs (AMD EPYC, AMD EPYC 9755)."]}